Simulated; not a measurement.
{"formula": "Na2Cu4S3", "space_group": "C2/m", "property": "point defect", "of": {"defect": "Mg on Cu's site", "site": ["Cu", "4i", 0.4843, 0, 0.6178]}, "method": {"name": "HSE06 supercell at one k-point, with the atoms held where r²SCAN left them after a search in PBEsol, and corrected for its size", "program": "VASP 6.6.1, with our DFT code for the band gap and the permittivities, and pydefect 0.10.1 for the correction"}, "notes": ["Only the nearest neighbours are listed, so longer bonds may be left out.", "The remaining notes are on the crystal's structure and ground state.", "r²SCAN puts Cu's and Ag's filled d levels too high, so such a compound's gap is typically 0.6 to 1.1 eV too narrow, and can close."], "caution": "Some of these results are doubtful; see the notes after them.", "values": {"host_band_gap_eV": 0.78, "stable_charges": [1, 0], "further_charges_may_be_stable": true, "transition_levels": [{"charges": "+1/0", "above_valence_band_eV": null, "below_conduction_band_eV": null}]}, "structure": {"cell": {"a": 15.959, "b": 3.798, "c": 10.198, "beta": 107.92}, "sites": [["Na", "4i", 0.1688, 0, 0.3423], ["Na", "4i", 0.3122, 0, 0.1573], ["Cu", "4i", 0.0896, 0, 0.0079], ["Cu", "4i", 0.0863, 0, 0.5869], ["Cu", "4i", 0.475, 0, 0.8676], ["Cu", "4i", 0.4843, 0, 0.6178], ["S", "4i", 0.0282, 0, 0.7722], ["S", "4i", 0.3355, 0, 0.8859], ["S", "4i", 0.3509, 0, 0.4554]], "relaxed_in": "r²SCAN", "starting_structure": "a measured one from the Crystallography Open Database"}, "ground_state": {"method": "r²SCAN", "program": "our DFT code", "energy_above_hull_meV_per_atom": 19, "magnetic_order": "none"}, "notes_on_the_results": {"notes": ["Charges from +1 to −1 were calculated, in a supercell of 54 atoms whose images lie 9.8 Å apart. There, at one mean-value k-point, away from Γ, VASP relaxed twelve defect structures with PBEsol, and then, with r²SCAN, the best at each charge that the defect held. A relaxation stops, often at its first step in the second functional, once it is predicted to gain under 4 meV more in the first or 8 meV in the second, and that gain is counted. One that runs out of steps may have up to 50 meV left. The size correction (after Kumagai and Oba) uses a static permittivity of 10.3 to 16.0 by axis, from our DFT code's perturbation theory with r²SCAN. That functional gives this crystal a direct gap of only 0.13 eV, so the permittivity is a rough one, from a coarse k-mesh that avoids the points of high symmetry. Of three sites it is on the one that is lowest at a charge of +1, by 0.02 and 0.06 eV in PBEsol. Its other charges were started only there, and on another site its levels may differ. Of the four sites that Cu has, only three were calculated.", "VASP then ran HSE06 on two of the defect's structures and on the perfect cell, with the atoms held. Those are the states that were stable in r²SCAN or might become so, and the hybrid hasn't tested any other charge. The valence-band top is the perfect cell's highest level, moved by r²SCAN's step from its k-point to the true top, and the gap of 0.8 eV is HSE06's by our DFT code.", "As the Fermi level rises through the gap, the defect's charge goes from +1 to 0. (+1/0) isn't settled: at a charge of 0, not every starting structure settled in the search for a distortion that traps its electron. It isn't known whether the defect can turn negative.", "Counting from the valence-band top, the study from r²SCAN's energies, in the same gap, has (+1/−1) unsettled at 0.74 eV.", "At a charge of +1, it has 4 S at 2.35 to 2.55 Å and 4 Cu at 2.65 to 2.70 Å, where Cu had 3 S at 2.26 to 2.43 Å and 4 Cu at 2.59 Å."], "on_the_method": {"known_error": "Twenty donors' levels were 0.13 eV from measured ones on average, but the eight deeper than 0.1 eV were 0.3 off and the worst 1.2."}}, "run_times": {"this_property": ["Our DFT code, r²SCAN single point (18 atoms, 36 k-points): 15 s on 4 vCPUs (AMD EPYC).", "Our DFT code, HSE06 single point, 2 runs (18 atoms, 60 k-points): 3.0 to 3.8 min each on 16 vCPUs (AMD EPYC).", "Our DFT code, HSE06 single point with band energies (18 atoms, 60 k-points, bands at 5 k-points): 6.9 min on 16 vCPUs (AMD EPYC).", "Our DFT code, r²SCAN single point with band energies (18 atoms, 60 k-points, bands at 4 k-points): 18 s on 4 vCPUs (AMD EPYC).", "Our DFT code, r²SCAN DFPT permittivity and Born charges with their ground state (18 atoms, 36 k-points): 5.8 min on 16 vCPUs (AMD EPYC).", "Our DFT code, r²SCAN DFPT Γ-point phonons with their ground state (18 atoms, 36 k-points): 30 min on 16 vCPUs (AMD EPYC).", "pydefect, finite-size charge corrections, 14 runs: 2 to 3 s each on 4 vCPUs (AMD EPYC), summing to 33 s.", "Its runs, timed or not, include those on the perfect crystal, and the semilocal search for the defect's structures."]}}